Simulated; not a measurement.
{"formula": "MgMn5Se6", "space_group": "C2/m", "property": "magnetic ground state among collinear orders", "method": {"name": "r²SCAN", "program": "dft", "known_error": "On insulators without a U in our tests, it told rightly whether a magnet has a net moment or is an antiferromagnet in 124 of 135, missed measured ordered moments by 0.4 μB on average, and gave an order to 9 of 22 that really have none. Its competing phases and elements may have used any of our builds. Put on one zero, their energies agreed within 0.13 meV per atom in nine of ten, but about one magnetic run in fifty ended in another state."}, "notes": ["The moments are spins alone, and a site's is that within a sphere whose radius is about 0.4 of its atom's shortest bond.", "A label such as Mn1 counts that element's sites, in the structure's order."], "caution": "Some of these results are doubtful; see the notes after them.", "structure": {"cell": {"a": 6.657, "b": 11.522, "c": 6.656, "beta": 109.42}, "sites": [["Mg", "2a", 0, 0, 0], ["Mn", "2d", 0, 0.5, 0.5], ["Mn", "4g", 0, 0.3337, 0], ["Mn", "4h", 0, 0.1671, 0.5], ["Se", "4i", 0.2509, 0, 0.7484], ["Se", "8j", 0.2496, 0.3327, 0.7501]], "relaxed_in": "r²SCAN", "starting_structure": "a calculated one from the Alexandria database"}, "values": {"magnetic_order": "antiferromagnetic", "kind_of_order_is_decided_in_this_method": true, "net_moment_μB_per_formula_unit": 0.0, "site_moments_μB": {"Mn1": [4.39, -4.39], "Mn2": [4.37, -4.37], "Mn3": [4.39, -4.39]}, "list_of_orders": [{"order": "the ground state's order (spins opposed in 2/3 of the Mn1–Mn3 pairs at 3.87 Å, half of the Mn1–Mn2 pairs at 3.87 Å, all at 5.47 Å and all of the Mn2–Mn3 pairs at 5.47 Å)", "energy_meV_per_magnetic_atom": -73}, {"order": "spins opposed in 2/3 of the Mn1–Mn3 pairs at 3.87 Å, none of the Mn1–Mn2 pairs at 3.87 Å, all at 5.47 Å and all of the Mn2–Mn3 pairs at 5.47 Å", "energy_meV_per_magnetic_atom": -73}, {"order": "spins opposed in none of the Mn1–Mn3 pairs at 3.87 Å, all of the Mn1–Mn2 pairs at 3.87 Å, all at 5.47 Å and all of the Mn2–Mn3 pairs at 5.47 Å", "energy_meV_per_magnetic_atom": -72}, {"order": "parallel spins", "energy_meV_per_magnetic_atom": 0}]}, "ground_state": {"method": "r²SCAN", "program": "dft", "energy_above_hull_meV_per_atom": 39}, "notes_on_the_results": {"notes": ["By their coarse meshes of k-points, the list's energies can be several meV off.", "Spins are opposed in half of the Mn1–Mn2 pairs at 3.84 Å and in 2/3 of the Mn1–Mn3 pairs at 3.84 Å. The spins form alternating (1 1 −1) layers, 1.6 Å apart. The pairs that Se bridges at over 140° are Mn–Se–Mn at 5.44 Å (179 to 180°), all opposed.", "This is the lowest state found from 30 collinear starts. The list's distances and energies, per Mn, are from rougher runs with fewer k-points, on the structure relaxed from parallel spins. With the two compared states relaxed and with the full k-points, this state lies 77 meV per Mn below parallel spins. The list leaves out further states, from −60 up.", "In its magnetic order, a distortion shifts atoms by up to 0.02 Å, which is averaged out in the structure that is given.", "Without a U, the gap in r²SCAN of a compound with moments on an open d shell can be several times too narrow."]}}